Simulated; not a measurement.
{"formula": "Ba2GeSe", "space_group": "Cmcm", "property": "orbital make-up of the electronic states", "method": {"name": "r²SCAN+rVV10, with Löwdin's projections of the states", "program": "our DFT code", "known_error": "In our tests on 61 crystals, our DFT code and VASP agreed within 0.05 eV on a centre and 1 point on a share nine times in ten, but another choice of orbitals often changes a share by 10 to 60% of itself, and typically moves a centre by 0.1 eV, or by 0.3 for an early metal's d and 0.7 for a metal's p."}, "notes": ["Our DFT code projects the states on free atoms' orbitals, made orthogonal by Löwdin's method, and our own script averages over energy, so counts and shares are approximate.", "A shell's centre is the mean energy of the middle 80% of its filled states, over all its element's atoms, and its marks are the means around their 10% and 90% points. Its count includes its share of the bonds, so a formally empty shell has one too.", "Energies are from the Fermi level, and states are counted down to −17 eV. A shell may have gaps between its marks, so its centre is a mean and needn't be a level. Weight in a distant band can pull a mark far out, and the centre too.", "Densities of states are of both spins, and are converged to about 5%, except beside narrow peaks and in dips. Those at the Fermi level are averaged over about 0.1 eV, so beside a steep edge they take in its tail.", "The rest of the states lies in shells that aren't named, such as most elements' outer s, or in no orbital, as between the atoms. Most metals' empty p shells aren't projected on, so their neighbours' counts and shares take in part of that weight.", "The empty d shell of Ba is projected on for the shares, and not for the counts.", "The d shell of Ba is wide enough to take in part of the neighbours' states, so its weight at the Fermi level can be too high.", "These states are calculated without spin–orbit coupling, which would split Ba 5p and Se 4p."], "values": {"filled_shells": {"Ba 5p": {"electrons_per_atom": 6.0, "centre_eV": -14.27, "lower_mark_eV": -15.0, "upper_mark_eV": -13.4}, "Ge 4s": {"electrons_per_atom": 1.6, "centre_eV": -7.95, "lower_mark_eV": -9.8, "upper_mark_eV": -5.4}, "Ge 4p": {"electrons_per_atom": 3.5, "centre_eV": -1.88, "lower_mark_eV": null, "upper_mark_eV": -0.7}, "Se 4p": {"electrons_per_atom": 5.4, "centre_eV": -3.55, "lower_mark_eV": -4.2, "upper_mark_eV": -3.0}}, "states_at_the_fermi_level_per_eV_per_atom": 0.21, "mean_states_per_eV_per_atom_in_ranges_from_the_fermi_level": {"−1.5 to 0 eV": 0.32, "−0.3 to 0 eV": 0.12, "0 to 0.3 eV": 0.37, "0 to 1.5 eV": 0.58}, "shares_at_the_fermi_level_percent": {"Ba 5d": 76, "Ge 4p": 15, "Ge 4s": 2, "Se 4p": 2, "the rest": 5}, "states_at_the_fermi_level_per_eV_per_atom_of_its_element": {"Ba 5d": 0.32, "Ge 4s": 0.018, "Ge 4p": 0.13, "Se 4p": 0.013}}, "structure": {"cell": {"a": 4.896, "b": 25.696, "c": 4.441}, "sites": [["Ba", "4c", 0, 0.0627, 0.25], ["Ba", "4c", 0, 0.3156, 0.25], ["Ge", "4c", 0, 0.4698, 0.25], ["Se", "4c", 0, 0.1892, 0.25]], "relaxed_in": "r²SCAN+rVV10", "starting_structure": "a calculated one from the Alexandria database"}, "ground_state": {"method": "r²SCAN+rVV10", "program": "our DFT code", "energy_above_hull_meV_per_atom": 39, "magnetic_order": "none"}, "notes_on_the_results": {"notes": ["Part of Ge 4p lies far down, among the s bands, which pull its lower mark down to −6.2 eV, so that isn't given as a value.", "Within 1.5 eV of the Fermi level the density of states, per eV and atom and averaged over about 0.1 eV, is highest (0.79) at +1.25 eV. Within 1.5 eV of the Fermi level it is lowest (0.11) at −0.20 eV."]}, "run_times": {"this_property": ["Our DFT code, r²SCAN+rVV10 single point with density of states, 2 runs (8 atoms, 8×8×8 k-mesh, 2,940-point k-mesh for the density of states): 48 to 64 s each on 16 vCPUs (AMD EPYC).", "Of these, the runs added for the analysis of the shells (methods run: r²SCAN+rVV10) used 13 vCPU-minutes.", "Of these, the runs added for the analysis of the Fermi level (methods run: r²SCAN+rVV10) used 17 vCPU-minutes.", "A calculation may also rest on runs that weren't added for it."]}}